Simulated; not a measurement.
{"formula": "CsHgPdF5", "space_group": "Imma", "property": "electric field gradients and quadrupole couplings", "method": {"name": "r²SCAN", "program": "dft", "known_error": "These runs use's own PAW data, which differ from the ground state's."}, "notes": ["The gradients are for atoms at rest. Vzz is the tensor's principal value of largest size. A coupling is the size of eQVzz/h, for the isotope's tabulated quadrupole moment Q (Stone, IAEA, INDC(NDS)-0833, 2021). A site's number counts its element's sites in the structure's order.", "Spin–orbit coupling is left out, which can move the gradients at and beside Hg. In our tests it moved some heavy elements' by next to nothing, and Bi's in Bi₂Se₃ by over half.", "We haven't compared a gradient at Hg with measurement, so the known error doesn't cover it.", "The remaining notes are on the crystal's structure and ground state.", "In our tests on compounds of Rh, Ir, Pd, Pt or Au with oxygen or a halogen, the gap in r²SCAN was typically 30 to 50% narrower than HSE06's, which may itself be too wide."], "values": {"sites": {"Cs": {"Vzz_1e21_V_per_m2": -5.57, "asymmetry": 0.18, "isotope": "133Cs", "quadrupole_coupling_size_MHz": 0.462, "highest_NQR_line_MHz": 0.099}, "Hg": {"Vzz_1e21_V_per_m2": 13.5, "asymmetry": 0.49, "Vzz_axis": "at 90° to its shortest bond (to F)", "isotope": "201Hg", "quadrupole_coupling_size_MHz": 126, "highest_NQR_line_MHz": 65.5}, "Pd": {"Vzz_1e21_V_per_m2": null}, "F1": {"Vzz_1e21_V_per_m2": 10.2, "asymmetry": 0.53}, "F2": {"Vzz_1e21_V_per_m2": 13.5, "asymmetry": 0.5}}}, "structure": {"cell": {"a": 6.825, "b": 8.027, "c": 10.769}, "sites": [["Cs", "4e", 0, 0.25, 0.6047], ["Hg", "4a", 0, 0, 0], ["Pd", "4c", 0.25, 0.25, 0.25], ["F", "4e", 0, 0.25, 0.9053], ["F", "16j", 0.2312, 0.0767, 0.3791]], "relaxed_in": "r²SCAN", "starting_structure": "a calculated one from the Open Quantum Materials Database"}, "ground_state": {"method": "r²SCAN", "program": "dft", "energy_above_hull_meV_per_atom": 19, "magnetic_order": "none"}, "notes_on_the_results": {"notes": ["In 10²¹ V/m², Vzz comes out as −25.8 (asymmetry 0.01) at Pd. That isn't given as a value, since it's what is left of large parts that cancel, on which our codes have disagreed."]}, "run_times": {"this_property": ["r²SCAN single point with electric field gradients (16 atoms, 144 k-points): 14 s on 4 vCPUs (Intel Xeon)."]}}